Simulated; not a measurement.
{"title": "On CuCl₂(001), one Cu atom takes 2 HCOO in exchange for the surface's halide", "sort": "ligand exchange", "process": "A model of a step in thermal atomic layer etching. Materials and reagents are varied systematically, so this pair needn't be a known or workable etch.", "surface": "CuCl₂(001). The reacting atom is one of the top Cu atoms, chosen for its low coordination. It starts with 4 Cl as neighbours, of which no Cl is terminal.", "notation": "Each energy is that of its equation's right side less the left, so it's negative where energy is released. What isn't in square brackets is a gas.", "series": [{"series": "On chlorides, heavier halides and chlorinated surfaces, a metal atom takes 2 HCOO in exchange for the surface's halide", "what_changes": "the surface", "here": "CuCl₂(001)"}, {"series": "On CuCl₂(001), one Cu atom takes 2 of an anionic ligand in exchange for the surface's halide", "what_changes": "the ligand", "here": "HCOO"}, {"series": "On CuCl₂(001), one Cu atom takes one HCOO after another", "what_changes": "their number", "here": 2}, {"series": "On chlorides, heavier halides and chlorinated surfaces, a metal atom takes as many HCOO as its valence", "what_changes": "the surface", "here": "CuCl₂(001)"}], "method": {"slab": "The slab was cut from the crystal, at r²SCAN+rVV10's lattice, as a stoichiometric and nonpolar one whose ending the learned potential PET-MAD chose. Both its sides were relaxed in r²SCAN+rVV10 before its lowest atoms were held. Its ions start in high spin, all parallel. The searches for lower electronic states keep that order, and no Hubbard U is used. For this record DFT relaxed all but the 30 held atoms of the slab's 90 (Cu₃₀Cl₆₀), in a periodic cell of 13.04 by 13.04 Å at 101° (1.67 nm²) that is 27.5 Å high.", "dft": "Plane-wave PAW DFT in our DFT code, with a cutoff of 570 eV (around which the plane waves fade out), the Γ point alone, Gaussian smearing of 0.02 eV and a dipole correction. Each gas is one molecule in a box, at the same cutoff. Structures were converged on r²SCAN+rVV10's own forces, to 0.03 eV/Å unless a doubt says otherwise, by our optimiser, in which a learned potential only chooses the next point. Each energy is then a single point with a search for lower electronic states, magnetic ones included. The values in HSE06-D3(BJ), rev-vdW-DF2 and RPBE are such single points on r²SCAN+rVV10's structures, and not those methods' own minima or saddles. RPBE has no dispersion term, so can put a state that dispersion binds, as it does a large adsorbed molecule, far too high.", "search": "Each changed surface was searched with the potential PET-MAD-S 1.6, learned from r²SCAN without spin, with D3(BJ) added, in 144 to 480 relaxations from random starts, short hot dynamics, ligands placed anew and hops of anions. The lowest forms were then annealed and ranked again by a second learned potential, for further starts. Only forms in which every ligand is whole and bonded to the reacting atom, and no other metal atom has moved by over 1.6 Å, were counted. Those counts include a deeper search, from new starts and with more moves of anions, for the surface with 2 HCOO on its Cu atom and 2 Cl fewer and the surface without its Cu atom and 2 Cl. The vacancy was also searched without the limit on moves, which gained 0.1 eV at most. Molecules' shapes and spins were searched with the learned potential OrbMol-v2. DFT relaxed the lowest one or few of each, and its own lowest is given. A lower form may exist.", "crystal": "The bulk crystal is CuCl₂ in the space group C2/m, relaxed in r²SCAN+rVV10, with a 7×7×4 mesh of k-points. It starts as a ferromagnet, and its largest moment in μB ends at 0.7 in HSE06-D3(BJ), 0.5 in RPBE, 0.5 in rev-vdW-DF2 and 0.6 in r²SCAN+rVV10."}, "known_errors": ["This sort missed our check against the temperatures at which chlorosilanes and TiCl₄ begin to etch fluoride powders, which tests only an order. Over 17 cases, the energy of an atom's whole removal from one flat face in r²SCAN+rVV10 put 28 of 38 like pairs (74%) in the measured order, where the mark was 75% and chance gives 50%. Those cases rest on seven slabs, and no other ligand or sort of surface was tested.", "A search with twice the effort and another seed led DFT to a form of one of the changed surfaces over 0.1 eV lower in 11 of 46 repeated cases (by up to 1.33 eV). Those repeats were made without any deeper search. On halides, slabs with 1.5 to 2.1 times the atoms changed 12 cases' energies by 0.076 eV on average (2.1% of their mean size), and by at most 0.22. VASP, on the same structures and where it found the same total moments, changed 26 cases' energies by 0.035 eV on average (1.3% of their mean size), and by at most 0.18. A finer k-mesh changed 24 cases' energies by 0.007 eV on average (0.2% of their mean size), and by at most 0.08.", "With two or more ligands on the atom, one search alone can miss a far lower form. ", "Molecules and crystals passed our check of the changes between like cases, against measured or tabulated enthalpies, which include the vibrations that these energies lack. r²SCAN+rVV10's mean errors, with their shares of the enthalpies' mean size, were 0.17 eV (5%) for 19 sublimations of halides, 0.10 eV (9%) for 13 gaseous dimers and adducts, 0.31 eV (33%) for 9 gas reactions that each exchange two to four F for Cl (half of it from InF₃ alone) and 0.33 eV (35%) for 4 reactions that form gaseous acetylacetonates. In the first two groups its values mostly lie above the enthalpies. On r²SCAN+rVV10's structures the four shares were 4, 8, 50 and 52% in HSE06-D3(BJ); 11, 10, 39 and 46% in rev-vdW-DF2; 43, 42, 41 and 53% in RPBE; 4, 5, 35 and 24% in ωB97M-V.", "Energies are electronic ones, extrapolated to no smearing, with no zero-point, thermal or entropy terms and no spin–orbit coupling. They hold for this slab and coverage, and the slab's size wasn't varied for this case.", "These are differences between minima. No barrier was calculated, nor any decomposition of the ligands, and each gas is the one written molecule, though some would condense or form larger ones."], "values": [{"quantity": "energy to take up the last ligand from its acid", "definition": "[the surface with 1 HCOO on its Cu atom and 1 Cl fewer] + HCOOH → [the surface with 2 HCOO on its Cu atom and 2 Cl fewer] + HCl", "eV": {"r²SCAN+rVV10": 0.45, "HSE06-D3(BJ)": 0.61, "rev-vdW-DF2": 0.61, "RPBE": 0.93}, "agreement": "The 3 methods with dispersion agree on the sign, and span 0.16 eV, or 36% of r²SCAN+rVV10's value. RPBE, without dispersion, has the same sign as r²SCAN+rVV10."}, {"quantity": "energy for the atom to leave with its ligands", "definition": "[the surface with 2 HCOO on its Cu atom and 2 Cl fewer] → [the surface without its Cu atom and 2 Cl] + Cu(HCOO)₂", "eV": {"r²SCAN+rVV10": 2.63, "HSE06-D3(BJ)": 2.59, "rev-vdW-DF2": 1.98, "RPBE": 0.15}, "agreement": "The 3 methods with dispersion agree on the sign, and span 0.65 eV, or 25% of r²SCAN+rVV10's value. RPBE, without dispersion, has the same sign as r²SCAN+rVV10."}, {"quantity": "energy for the atom to leave as its plain halide", "definition": "[the starting surface] → [the surface without its Cu atom and 2 Cl] + CuCl₂", "eV": {"r²SCAN+rVV10": 3.57, "HSE06-D3(BJ)": 3.71, "rev-vdW-DF2": 2.79, "RPBE": 1.26}, "agreement": "The 3 methods with dispersion agree on the sign, and span 0.92 eV, or 26% of r²SCAN+rVV10's value. RPBE, without dispersion, has the same sign as r²SCAN+rVV10."}, {"quantity": "energy of the whole removal from this site", "definition": "[the starting surface] + 2 HCOOH → [the surface without its Cu atom and 2 Cl] + Cu(HCOO)₂ + 2 HCl", "eV": {"r²SCAN+rVV10": 3.72, "HSE06-D3(BJ)": 3.94, "rev-vdW-DF2": 3.21, "RPBE": 1.84}, "agreement": "The 3 methods with dispersion agree on the sign, and span 0.73 eV, or 20% of r²SCAN+rVV10's value. RPBE, without dispersion, has the same sign as r²SCAN+rVV10."}, {"quantity": "energy of the whole removal from the bulk crystal", "definition": "[one Cu atom's share of the bulk crystal] + 2 HCOOH → Cu(HCOO)₂ + 2 HCl", "eV": {"r²SCAN+rVV10": 2.16, "HSE06-D3(BJ)": 2.34, "rev-vdW-DF2": 1.98, "RPBE": 1.12}, "agreement": "The 3 methods with dispersion agree on the sign, and span 0.36 eV, or 17% of r²SCAN+rVV10's value. RPBE, without dispersion, has the same sign as r²SCAN+rVV10."}], "notes": ["In 5 of the slabs the program warned of a lower magnetic state than the order that is kept.", "In the search for the surface with 2 HCOO on its Cu atom and 2 Cl fewer, the learned potential met a form 2.28 eV below its own lowest, in which a ligand broke up or bonded to another atom than a metal's, and which DFT didn't calculate. That form was passed over, so the state may be metastable.", "In RPBE and rev-vdW-DF2 a slab has next to no gap where r²SCAN+rVV10 gives it one, so those values are less sure.", "HSE06-D3(BJ)'s values are less sure, since the program warned of the surface without its Cu atom and 2 Cl (lower energy magnetic state).", "rev-vdW-DF2's values are less sure, since the program warned of the starting surface, the surface with 1 HCOO on its Cu atom and 1 Cl fewer, the surface with 2 HCOO on its Cu atom and 2 Cl fewer, the surface without its Cu atom and 2 Cl and CuCl₂ (lower energy magnetic state, fractionally occupied shell).", "RPBE's values are less sure, since the program warned of the starting surface, the surface with 1 HCOO on its Cu atom and 1 Cl fewer, the surface with 2 HCOO on its Cu atom and 2 Cl fewer, the surface without its Cu atom and 2 Cl and CuCl₂ (lower energy magnetic state, changed orbitals)."], "states": {"about": "All of these are r²SCAN+rVV10's, unless a key names another method. An atom's number is its place in the cell, and a bonded neighbour is any atom within about 1.3 times the sum of the covalent radii. Atoms' moments are Hirshfeld's. A slab's gap and edges are those of the whole thin slab at its k-points, surface states and underside included, so they aren't the material's own. Where a molecule has no bound empty level, its LUMO is a state of its box. The dipole is the whole cell's, and is positive where its positive end is on top. Numbers differ from state to state. Positions are those of the reacting atom, its ligands and their bonded neighbours, or of the atoms around a vacancy, with the vacuum along +z.", "each": [{"state": "the starting surface", "formula": "Cu₃₀Cl₆₀", "bonded_neighbours_Å": {"Cu22": "Cl46 2.28, Cl54 2.28, Cl73 2.28, Cl81 2.28"}, "bonds_that_tie_it_to_the_surface_Å": {"Cu22": [2.28, 2.28, 2.28, 2.28]}, "bader_charges_e": {"Cu22": 1.01}, "moments_muB": {"cell": 30.0, "Cu22": 0.58, "sizes on the other Cu": "0.58 to 0.58"}, "gap_eV": {"r²SCAN+rVV10": 0.87, "HSE06-D3(BJ)": 2.53}, "band_edges_from_the_vacuum_eV": {"r²SCAN+rVV10": {"highest_filled": -7.12, "lowest_empty": -6.25}, "HSE06-D3(BJ)": {"highest_filled": -7.99, "lowest_empty": -5.46}}, "dipole_e_Å": 0.0, "positions_Å": "Cu22 5.84 7.99 13.11; Cl46 7.50 8.77 11.75; Cl54 5.40 6.21 11.75; Cl73 6.27 9.77 14.47; Cl81 4.18 7.21 14.47"}, {"state": "the surface with 1 HCOO on its Cu atom and 1 Cl fewer", "formula": "Cu₃₀CHO₂Cl₅₉", "other_starts_relaxed_by_dft_lie_higher_by_eV": [0.0, 0.03, 0.21], "bonded_neighbours_Å": {"Cu22": "O92 1.98, Cl80 2.27, Cl46 2.28, Cl72 2.30"}, "bonds_that_tie_it_to_the_surface_Å": {"Cu22": [2.27, 2.28, 2.3]}, "ligands'_bonds_to_metal_atoms_Å": ["HCOO: O92–Cu22 1.98, O92–Cu25 1.99"], "rise_from_its_starting_place_Å": -0.06, "bader_charges_e": {"Cu22": 1.06, "O90": -1.16, "O92": -1.18, "sum over the ligands": -0.59}, "moments_muB": {"cell": 30.0, "Cu22": 0.6, "sizes on the other Cu": "0.57 to 0.60"}, "gap_eV": {"r²SCAN+rVV10": 0.86, "HSE06-D3(BJ)": 2.54}, "dipole_e_Å": -0.1}, {"state": "the surface with 2 HCOO on its Cu atom and 2 Cl fewer", "formula": "Cu₃₀C₂H₂O₄Cl₅₈", "other_starts_relaxed_by_dft_lie_higher_by_eV": [0.0, 0.04, 0.14, 0.28], "bonded_neighbours_Å": {"Cu22": "O95 1.95, O91 1.98, Cl54 2.25, Cl46 2.28"}, "bonds_that_tie_it_to_the_surface_Å": {"Cu22": [2.25, 2.28]}, "ligands'_bonds_to_metal_atoms_Å": ["HCOO: O91–Cu18 1.96, O91–Cu22 1.98", "HCOO: O93–Cu25 1.93, O95–Cu22 1.95"], "rise_from_its_starting_place_Å": 0.0, "bader_charges_e": {"Cu22": 1.13, "O89": -1.19, "O91": -1.18, "O93": -1.19, "O95": -1.25, "sum over the ligands": -1.21}, "moments_muB": {"cell": 30.0, "Cu22": 0.62, "sizes on the other Cu": "0.57 to 0.60"}, "gap_eV": {"r²SCAN+rVV10": 0.86, "HSE06-D3(BJ)": 2.53}, "band_edges_from_the_vacuum_eV": {"r²SCAN+rVV10": {"highest_filled": -7.03, "lowest_empty": -6.17}, "HSE06-D3(BJ)": {"highest_filled": -7.93, "lowest_empty": -5.4}}, "dipole_e_Å": 0.09, "positions_Å": "Cu18 7.88 10.55 13.00; Cu22 5.78 8.20 13.11; Cu25 3.88 5.20 13.51; Cl46 7.48 8.72 11.69; Cl54 5.32 6.25 12.08; O89 6.23 8.77 16.12; C90 6.58 9.70 15.45; O91 6.47 9.75 14.12; H92 7.01 10.62 15.87; O93 4.22 6.16 15.16; C94 4.10 7.40 15.22; O95 4.18 8.19 14.23; H96 3.89 7.83 16.21"}, {"state": "HCOOH", "formula": "CH₂O₂", "bonded_neighbours_Å": {"H1": "O2 0.97"}, "bader_charges_e": {"H1": 0.59, "O4": -1.21}}, {"state": "HCl", "formula": "HCl", "bonded_neighbours_Å": {"H1": "Cl2 1.28"}, "bader_charges_e": {"H1": 0.29, "Cl2": -0.29}}, {"state": "the surface without its Cu atom and 2 Cl", "formula": "Cu₂₉Cl₅₈", "other_starts_relaxed_by_dft_lie_higher_by_eV": [0.18, 0.59], "bonded_neighbours_Å": {"Cl53": "Cu24 2.13, Cu10 2.65", "Cl45": "Cu18 2.13, Cu6 2.65", "Cu24": "Cl53 2.13, Cl84 2.23, Cl61 2.26, Cl81 2.55", "Cu18": "Cl45 2.13, Cl69 2.23, Cl39 2.26, Cl70 2.55", "Cu10": "Cl54 2.27, Cl51 2.28, Cl62 2.29, Cl59 2.32, Cl53 2.65", "Cu6": "Cl54 2.27, Cl51 2.28, Cl46 2.29, Cl43 2.32, Cl45 2.65"}, "moments_muB": {"cell": 29.0, "sizes on the other Cu": "0.57 to 0.59"}, "gap_eV": {"r²SCAN+rVV10": 0.5, "HSE06-D3(BJ)": 2.05}, "dipole_e_Å": 0.07, "positions_Å": "Cu6 9.26 7.32 13.03; Cu10 7.19 4.78 13.03; Cu18 7.91 10.75 12.78; Cu24 3.55 5.42 12.78; Cl45 7.45 8.87 11.88; Cl53 5.30 6.25 11.88"}, {"state": "Cu(HCOO)₂", "formula": "CuC₂H₂O₄", "bonded_neighbours_Å": {"Cu1": "O6 1.97, O4 1.97, O8 1.97, O2 1.97, C7 2.28, C3 2.28"}, "bader_charges_e": {"Cu1": 1.16, "O2": -1.18, "O4": -1.18, "O6": -1.18, "O8": -1.18}, "moments_muB": {"molecule": 1.0, "Cu1": 0.61}, "homo_lumo_gap_eV": {"r²SCAN+rVV10": 1.93, "HSE06-D3(BJ)": 4.18}, "positions_Å": "Cu1 8.00 8.00 9.50; O2 8.81 9.06 8.05; C3 7.95 8.54 7.28; O4 7.12 7.72 7.76; H5 7.93 8.80 6.21; O6 8.88 8.28 11.24; C7 8.05 7.46 11.72; O8 7.19 6.94 10.95; H9 8.07 7.20 12.78"}, {"state": "CuCl₂", "formula": "CuCl₂", "bonded_neighbours_Å": {"Cu1": "Cl2 2.03, Cl3 2.03"}, "bader_charges_e": {"Cu1": 0.87, "Cl3": -0.43}, "moments_muB": {"molecule": 1.0, "Cu1": 0.49, "Cl2": 0.26, "Cl3": 0.26}}]}, "run_times": ["r²SCAN+rVV10 relaxation in our DFT code, with the learned potential PET-MAD choosing the steps, 17 runs (87 to 96 atoms): 189 to 1,228 s each on 16 vCPUs (AMD EPYC, Intel Xeon).", "r²SCAN+rVV10 single point in our DFT code, with a search for lower electronic states, 17 runs (87 to 96 atoms): 120 to 439 s each on 16 vCPUs (AMD EPYC, Intel Xeon).", "search for low forms with the learned potential PET-MAD and D3(BJ), 7 runs (87 to 96 atoms): 850 to 1,837 s each on 16 vCPUs (AMD EPYC).", "search for low forms with the learned potential PET-MAD and D3(BJ) (90 atoms): 885 s on 32 vCPUs (Intel Xeon).", "rev-vdW-DF2 single point in our DFT code, with a search for lower electronic states, 5 runs (87 to 96 atoms): 92 to 402 s each on 16 vCPUs (AMD EPYC, Intel Xeon 6975P-C).", "RPBE single point in our DFT code, with a search for lower electronic states, 5 runs (87 to 96 atoms): 75 to 162 s each on 16 vCPUs (AMD EPYC, Intel Xeon 6975P-C).", "HSE06-D3(BJ) single point in our DFT code, with a search for lower electronic states, 4 runs (87 to 93 atoms): 19 to 24 s each on one H200.", "anneals by molecular dynamics, and relaxations with a learned potential, and not DFT, 4 runs (87 to 96 atoms): 73 to 115 s each on one shared H100.", "HSE06-D3(BJ) single point in our DFT code, with a search for lower electronic states (96 atoms): 44 s on one H100.", "search for a molecule's low forms with the learned potential OrbMol-v2, 4 runs (2 to 9 atoms): 9 to 24 s each on 8 vCPUs (AMD EPYC).", "r²SCAN+rVV10 relaxation of a molecule in our DFT code, with the learned potential OrbMol-v2 choosing the steps, 4 runs (2 to 9 atoms): 13 to 186 s each on 16 vCPUs (AMD EPYC, Intel Xeon).", "r²SCAN+rVV10 single point of a molecule in our DFT code, with a search for lower electronic states, 3 runs (2 to 5 atoms): 37 to 78 s each on 8 vCPUs (AMD EPYC).", "rev-vdW-DF2 single point of a molecule in our DFT code, with a search for lower electronic states, 3 runs (2 to 5 atoms): 21 to 66 s each on 8 vCPUs (AMD EPYC).", "RPBE single point of a molecule in our DFT code, with a search for lower electronic states, 3 runs (2 to 5 atoms): 9 to 74 s each on 8 vCPUs (AMD EPYC).", "HSE06-D3(BJ) single point of a molecule in our DFT code, with a search for lower electronic states, 2 runs (2 to 5 atoms): 17 to 28 s each on 8 vCPUs (AMD EPYC).", "ωB97M-V single point of a molecule in our DFT code, with a search for lower electronic states, 2 runs (2 to 5 atoms): 60 to 72 s each on 8 vCPUs (AMD EPYC).", "r²SCAN+rVV10 single point of a molecule in our DFT code, with a search for lower electronic states (9 atoms): 93 s on 16 vCPUs (Intel Xeon).", "rev-vdW-DF2 single point of a molecule in our DFT code, with a search for lower electronic states (9 atoms): 41 s on 16 vCPUs (AMD EPYC).", "RPBE single point of a molecule in our DFT code, with a search for lower electronic states (9 atoms): 32 s on 16 vCPUs (AMD EPYC).", "HSE06-D3(BJ) single point of a molecule in our DFT code, with a search for lower electronic states, 2 runs (3 to 9 atoms): 17 s each on one H200.", "ωB97M-V single point of a molecule in our DFT code, with a search for lower electronic states, 2 runs (3 to 9 atoms): 19 s each on one H200.", "r²SCAN+rVV10 single point of the bulk crystal in our DFT code, with a search for lower electronic states (3 atoms): 8 s on 16 vCPUs (AMD EPYC).", "rev-vdW-DF2 single point of the bulk crystal in our DFT code, with a search for lower electronic states (3 atoms): 7 s on 16 vCPUs (AMD EPYC).", "RPBE single point of the bulk crystal in our DFT code, with a search for lower electronic states (3 atoms): 7 s on 16 vCPUs (AMD EPYC).", "HSE06-D3(BJ) single point of the bulk crystal in our DFT code, with a search for lower electronic states (3 atoms): 12 s on one H100."]}